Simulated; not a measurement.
{"formula": "LiMgAsO4", "space_group": "Pnma", "property": "Bader charges", "method": {"name": "r²SCAN, with Bader's analysis of the density", "program": "our DFT code", "known_error": "In our tests on over 100 crystals, our DFT code's and VASP's mean charges of an element differed by 0.01 e in the median, and by about 0.3 e at most, in perchlorates, where our DFT code's match a calculation with all the electrons."}, "notes": ["A Bader charge is not an oxidation state: in a salt it's usually smaller, and in an alloy it also counts how the atoms share the space.", "Our own script averages the atoms' charges, and gives any maximum of the density on a bond between two like atoms of a non-metal or metalloid to those atoms.", "The remaining notes are on the crystal's structure and ground state.", "The gap in r²SCAN is typically 20 to 30% too narrow, by our tests."], "structure": {"cell": {"a": 10.404, "b": 5.958, "c": 4.866}, "sites": [["Li", "4a", 0, 0, 0], ["Mg", "4c", 0.2257, 0.25, 0.4921], ["As", "4c", 0.4063, 0.25, 0.9325], ["O", "4c", 0.0555, 0.25, 0.7046], ["O", "4c", 0.4026, 0.25, 0.2766], ["O", "8d", 0.1701, 0.531, 0.2773]], "relaxed_in": "r²SCAN", "starting_structure": "a calculated one from the Materials Project"}, "values": {"mean_charges_e": {"Li": 0.91, "Mg": 1.77, "As": 2.79, "O": -1.37}, "mean_basin_volumes_Å3": {"Li": 3.1, "Mg": 4.8, "As": 7.5, "O": 15.0}}, "ground_state": {"method": "r²SCAN", "program": "our DFT code", "energy_above_hull_meV_per_atom": 3, "magnetic_order": "none"}, "run_times": {"this_property": ["Our DFT code, r²SCAN single point with Bader charges (28 atoms, 140 k-points): 13 s on 16 vCPUs (AMD EPYC)."]}}